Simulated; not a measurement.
{"formula": "Ba5SiO4Cl6", "space_group": "C2/c", "property": "relaxed structure and formation energy", "method": {"name": "r²SCAN", "program": "dft", "known_error": "On oxides and halides in our tests, it missed measured formation enthalpies by 0.07 eV per atom and volumes by 1% on average. Its competing phases and elements may have used any of our builds. Put on one zero, their energies agreed within 0.13 meV per atom in nine of ten, but about one magnetic run in fifty ended in another state."}, "notes": ["A learned potential took the relaxation's first steps, and DFT finished it. No distortion of lower symmetry was looked for, except any that an order of spins or orbitals brings, so the crystal may be unstable against one.", "The hull is built from a list of measured and predicted phases of these elements, in the same method. Most of those were relaxed by a learned potential and then loosely by DFT, which in a few left the potential's cell as it was.", "A label such as Ba1 counts that element's sites, in the structure's order.", "The formation energy is relative to bcc Ba, diamond Si, O₂ molecules and Cl₂ molecules.", "Our list of phases has no other structure of this formula, so none was compared.", "The gap in r²SCAN is typically 20 to 30% too narrow, by our tests."], "structure": {"cell": {"a": 9.485, "b": 14.791, "c": 11.777, "beta": 104.7}, "sites": [["Ba", "4e", 0, 0.7019, 0.25], ["Ba", "8f", 0.0541, 0.1271, 0.4803], ["Ba", "8f", 0.1535, 0.4225, 0.1334], ["Si", "4e", 0, 0.9227, 0.25], ["O", "8f", 0.0786, 0.02, 0.8674], ["O", "8f", 0.1211, 0.1438, 0.7145], ["Cl", "4c", 0.25, 0.25, 0], ["Cl", "4e", 0, 0.2584, 0.25], ["Cl", "8f", 0.1314, 0.3499, 0.5498], ["Cl", "8f", 0.1771, 0.4713, 0.8674]], "relaxed_in": "r²SCAN", "before_relaxation": {"source": "a measured one from the Crystallography Open Database", "space_group": "C2/c", "cell": {"a": 9.469, "b": 14.752, "c": 11.731, "beta": 104.58}, "sites": [["Ba", "4e", 0, 0.7014, 0.25], ["Ba", "8f", 0.0545, 0.1273, 0.4796], ["Ba", "8f", 0.1536, 0.4219, 0.1333], ["Si", "4e", 0, 0.9228, 0.25], ["O", "8f", 0.0788, 0.0198, 0.8674], ["O", "8f", 0.1217, 0.1432, 0.7162], ["Cl", "4c", 0.25, 0.25, 0], ["Cl", "4e", 0, 0.2585, 0.25], ["Cl", "8f", 0.131, 0.3506, 0.5494], ["Cl", "8f", 0.1748, 0.4708, 0.8663]]}}, "values": {"formation_energy_eV_per_atom": -3.097, "energy_above_hull_meV_per_atom": 0, "cohesive_energy_eV_per_atom": 5.22, "band_gap_eV": 5.36, "gap_is_direct": true, "least_direct_gap_eV": 5.36, "density_g_per_cm3": 4.12, "volume_Å3_per_atom": 24.97, "magnetic_order": "none", "dimensions_of_bonding": 3, "is_polar": false, "nearest_neighbours_Å": {"Si–O": 1.63, "Ba–O": 2.59, "Ba–Cl": 3.03}, "neighbours": {"Ba1": "2 O at 2.64 Å (60° apart), 6 Cl (2 at 3.03, 2 at 3.18 and 2 at 3.36 Å) and 1 Si at 3.27 Å", "Ba2": "3 O (1 at 2.59, 1 at 2.68 and 1 at 2.91 Å), 6 Cl at 3.11 to 3.78 Å and 1 Si at 3.42 Å", "Ba3": "2 O at 2.61 and 2.68 Å (61° apart), 7 Cl at 3.13 to 3.50 Å and 1 Si at 3.22 Å", "Si": "4 O (2 at 1.63 and 2 at 1.64 Å) [SiO₄ tetrahedron, angles 107 to 117°]", "O1 and O2": "1 Si at 1.63 to 1.64 Å and 3 Ba at 2.59 to 2.91 Å", "Cl1": "6 Ba (2 at 3.25, 2 at 3.36 and 2 at 3.47 Å)", "Cl2": "4 Ba (2 at 3.27 and 2 at 3.30 Å)", "Cl3": "5 Ba at 3.03 to 3.50 Å", "Cl4": "6 Ba at 3.13 to 3.78 Å"}, "shortest_distances_of_other_pairs_Å": {"Ba–Ba": 3.96}, "lowest_mixture_of_other_formulas": [{"formula": "BaCl2", "space_group": "Fm-3m", "share_of_atoms": 0.562, "formation_energy_eV_per_atom": -2.951, "structure_is_from": "the Materials Project"}, {"formula": "Ba2SiO4", "space_group": "Pnma", "share_of_atoms": 0.438, "formation_energy_eV_per_atom": -3.263, "structure_is_from": "the Materials Project"}], "energy_above_that_mixture_meV_per_atom": -9}, "measured": ["Measured at an unlisted temperature: a = 9.469 Å, b = 14.752 Å, c = 11.731 Å and β = 104.58° (Abed and Müller-Buschbaum, Journal of Alloys and Compounds, 1992; COD 2002543). The relaxed volume is 0.8% larger. In the measured cell, the relaxed fractional coordinates put every atom within 0.03 Å of its measured place.", "Measured: volume 24.78 Å³/atom (diffraction)."], "notes_on_the_results": {"notes": ["Through its 2 O and 6 Cl, Ba1 shares faces with 6 Ba, edges with 4 Ba and 1 Si, and corners with 6 Ba. Through its 3 O and 6 Cl, Ba2 shares faces with 5 Ba, edges with 4 Ba and 1 Si, and corners with 8 Ba and 1 Si. Through its 2 O and 7 Cl, Ba3 shares faces with 7 Ba, edges with 3 Ba and 1 Si, and corners with 7 Ba. Through its 4 O, Si shares edges with 5 Ba, and corners with 2 Ba.", "The BaCl₂ in the mixture lies 4 meV per atom below its usual form, which is in space group Pnma (COD 1528836).", "The relaxed crystal is itself among the listed phases, one from the Materials Project, and the Materials Project or the COD lists a sample in its space group.", "No moments survive from a start with parallel spins.", "The band gap is direct, at Γ."]}, "run_times": {"relaxation_and_ground_state": ["The learned potential PET-MAD, first guess at the structure, which DFT may not use (32 atoms): 11 s on 4 vCPUs (Intel Xeon).", "r²SCAN single point, 2 runs (32 atoms): 14 s (12 k-points, spin-polarised) and 20 s (63 k-points) on 16 vCPUs (AMD EPYC).", "r²SCAN relaxation (32 atoms, 12 k-points, 5 steps): 14 s on 16 vCPUs (AMD EPYC).", "r²SCAN single point with band energies, 2 runs (32 atoms, 12 k-points): 12 s (bands at 5 k-points) and 38 s (bands at 62 k-points) on 16 vCPUs (AMD EPYC).", "Together these used 27 vCPU-minutes."]}}